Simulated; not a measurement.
{"formula": "Ca3PCl3", "space_group": "Pm-3m", "property": "spin–orbit splittings at the band edges", "method": {"name": "r²SCAN with spin–orbit coupling", "program": "dft", "known_error": "In our tests on 11 semiconductors with no atom heavier than tellurium, r²SCAN's split-off energies were typically 5% under the measured ones (in Carrier and Wei, arXiv:cond-mat/0403409), while its gaps are usually too narrow, and its spin splittings have had only one test against measurement (Sakano et al., arXiv:1205.3005)."}, "notes": ["The bands, and so the gap, were made self-consistent with spin–orbit coupling, with no atom moved.", "The crystal has an inversion, which with time reversal keeps every level twofold, so no band's spins are split.", "The remaining notes are on the crystal's structure and ground state.", "The gap in r²SCAN+rVV10 is typically 20 to 30% too narrow, by our tests."], "caution": "The crystal's structure or ground state is in some doubt; see the notes after the results.", "structure": {"cell": {"a": 5.655}, "sites": [["Ca", "3c", 0, 0.5, 0.5], ["P", "1b", 0.5, 0.5, 0.5], ["Cl", "3d", 0.5, 0, 0]], "relaxed_in": "r²SCAN+rVV10", "starting_structure": "a measured one from the Crystallography Open Database"}, "values": {"r²SCAN_gap_without_the_coupling_eV": 2.13, "r²SCAN_gap_with_the_coupling_eV": 2.12, "valence_top_at": "Γ", "conduction_bottom_at": "Γ", "valence_split_off_energy_eV": 0.038, "valence_spin_splitting_meV": 0, "valence_spin_splitting_coefficient_α_eV_Å": 0, "conduction_split_off_energy_eV": 0.0, "conduction_spin_splitting_meV": 0, "conduction_spin_splitting_coefficient_α_eV_Å": 0}, "ground_state": {"method": "r²SCAN+rVV10", "program": "dft", "energy_above_hull_meV_per_atom": 0, "magnetic_order": "none"}, "notes_on_the_results": {"notes": ["Without the coupling, the valence edge at Γ is a threefold level. With it, the edge there is fourfold, counting spins, and a twofold level lies 38 meV lower, which is the split-off energy.", "Without the coupling, the conduction edge at Γ is a threefold level. The coupling splits it by under 3.0 meV.", "The remaining notes are on the crystal's structure and ground state.", "Learned potentials relaxed some other structures of this formula and put them higher, and DFT didn't calculate them, so one may still be lower."]}, "run_times": {"this_property": ["r²SCAN single point, 2 runs (7 atoms): 4 s (54 k-points) and 5 s (256 k-points) on 4 vCPUs (AMD EPYC).", "r²SCAN single point with band energies, 2 runs (7 atoms, 54 k-points): 6 s (bands at 2 k-points) and 9 s (bands at 36 k-points) on 4 vCPUs (AMD EPYC).", "r²SCAN+SOC single point with band energies (7 atoms, 54 k-points, with a search for the band edges over many further k-points): 5 s on 16 vCPUs (Intel Xeon).", "Together these used 2.9 vCPU-minutes."]}}